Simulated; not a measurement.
{"formula": "CeAu2In", "space_group": "Fm-3m", "property": "surface energy and work function", "of": {"face": "(1 0 0)", "termination": "half a plane of Au, with CeIn at 1.78 Å beneath it as cut"}, "method": {"name": "r²SCAN on a slab", "program": "dft", "known_error": "In our r²SCAN tests on four faces of Fe and Ni, work functions were 0.25 to 1.0 eV too low, and Fe's mean surface energy matched measurement; other magnets' are untested."}, "notes": ["The slab was started in the crystal's magnetic order, and no other was tried at the face.", "Its f electrons can settle in other orbitals than the crystal's, which isn't checked directly. In our tests that moved a metal's surface energy by about 0.1 J/m², and made an oxide's far too high.", "The surface stress is rough: in our test on one face of a metal, it went from 0.8 to 1.9 N/m with the mesh and the thickness.", "The moments are sizes, for each element's outermost atoms, however deep those lie. Each is within a sphere whose radius is about 0.4 of its atom's shortest bond, so a change in that bond at the face changes the value by that alone.", "The cut leaves half of one plane on each side, and a face that ends in a whole plane can have very different values.", "The cut breaks 23.7 Au–Au (3.56 Å), 15.8 Au–In (3.08 Å), 15.8 Ce–Au (3.08 Å) and 7.9 Ce–In (3.56 Å) bonds per nm², for the two new faces together.", "The slab is bare and stoichiometric. A learned potential (PET-OMat) chose its cut and starting positions, from which r²SCAN relaxed it. A reconstruction may have been missed, and no other thickness was tried.", "The values leave out spin–orbit coupling.", "The remaining notes are on the crystal's structure and ground state.", "r²SCAN leaves the 4f electron of trivalent Ce at the Fermi level, which can make an insulator a metal. A partly filled 4f shell has several states in r²SCAN, and a calculation can end in one that is up to 0.1 eV per atom above the lowest.", "r²SCAN can give a metal moments that are too large, or that the real one lacks, and can choose the wrong order."], "caution": "Some of these results are doubtful; see the notes after them.", "structure": {"cell": {"a": 7.119}, "sites": [["Ce", "4a", 0, 0, 0], ["Au", "8c", 0.25, 0.25, 0.25], ["In", "4b", 0.5, 0.5, 0.5]], "relaxed_in": "r²SCAN", "starting_structure": "a measured one from the Crystallography Open Database", "slab": {"atoms": 16, "thickness_A": 14.2, "surface_cell": {"a": 5.03, "b": 5.03, "gamma": 90.0}}}, "values": {"surface_energy_J_per_m2": 1.13, "work_function_eV": 4.19, "tensile_surface_stress_averaged_over_directions_N_per_m": 0.1, "outer_atoms_move_out_from_slab_middle_A": {"Au": -0.31}, "moment_within_spheres_of_topmost_atoms_μB": {"Ce": 0.97}, "their_moment_within_spheres_in_the_crystal_μB": {"Ce": 0.92}}, "ground_state": {"method": "r²SCAN", "program": "dft", "energy_above_hull_meV_per_atom": 1, "magnetic_order": "antiferromagnetic", "kind_of_order_is_decided_in_this_method": false}, "notes_on_the_results": {"notes": ["Those differ slightly, which adds to the error of any difference between the runs, and can by itself fail a check.", "Another cut of this face gives 1.11 J/m², as the mean of its two sides.", "The remaining notes are on the crystal's structure and ground state.", "One compound that might be among its lowest competing phases, Ce₂Au₃In₅ (space group Pnma, with 80 atoms in its primitive cell), went uncalculated, so the energy above the hull may be too low.", "The magnetic order is undecided, since the lowest states are too close to rank with confidence."]}, "run_times": {"this_property": ["The learned potential PET-OMat, first guess at the structure, which DFT may not use (8 atoms): 6 s on 4 vCPUs (AMD EPYC).", "The learned potential PET-OMat, screening and relaxations of candidate slabs, 3 runs (at most 96 atoms): from 36 s (1 face) to 2.1 min (8 faces) on 16 vCPUs, summing to 3.8 min.", "r²SCAN relaxation in a fixed cell, 4 runs (spin-polarised, cell with vacuum): from 5.7 min (16 atoms, 64 k-points, 4 steps) to 32 min (24 atoms, 40 k-points, 7 steps) on 16 vCPUs (AMD EPYC), summing to 69 min.", "r²SCAN relaxation in a fixed cell (24 atoms, 40 k-points, spin-polarised, cell with vacuum, 8 steps): 1.8 h on 32 vCPUs (AMD EPYC).", "r²SCAN single point, 3 runs (spin-polarised, cell with vacuum): from 4.8 min (16 atoms, 121 k-points) to 17 min (24 atoms, 88 k-points) on 16 vCPUs (AMD EPYC), summing to 32 min.", "r²SCAN single point, 2 runs (24 atoms, 77 k-points, spin-polarised, cell with vacuum): 49 min each on 32 vCPUs (Intel Xeon).", "r²SCAN single point, 2 runs (8 atoms, spin-polarised): 95 s (1,144 k-points) and 4.6 min (1,232 k-points) on 4 vCPUs (Intel Xeon).", "r²SCAN single point (8 atoms, 1,210 k-points, spin-polarised): 19 s on 16 vCPUs (AMD EPYC).", "r²SCAN single point, with its SCF unconverged, 2 runs (24 atoms, 77 k-points, spin-polarised, cell with vacuum): 25 to 26 min each on 16 vCPUs (AMD EPYC).", "r²SCAN relaxation in a fixed cell, with its SCF unconverged (24 atoms, 40 k-points, spin-polarised, cell with vacuum): 19 min on 16 vCPUs (AMD EPYC).", "Together these used 156 vCPU-hours.", "These runs were for 5 cuts of its faces together."]}}